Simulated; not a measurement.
{"formula": "CaScNi4", "space_group": "F-43m", "property": "plasma frequency and Fermi velocity", "method": {"name": "r²SCAN", "program": "The DFT code and BoltzTraP2 26.3.1", "known_error": "In our tests on 28 metals, its plasma frequencies missed the measured ones by 13% in the median and were mostly too high, most of all in the magnets Fe and FeSn, at 1.7 and 2.6 times the measured."}, "notes": ["BoltzTraP2 interpolated the bands from 84 irreducible k-points. The sums over the Fermi surface are at 300 K, without spin–orbit coupling. The plasma frequency is Drude's, unscreened. All electrons are taken to have one mean free path λ, which isn't calculated. Correlations that make electrons heavier are left out."], "values": {"plasma_frequency_eV": 3.75, "rms_fermi_velocity_1e5_m_per_s": 2.75, "resistivity_times_mean_free_path_1e-16_ohm_m2": 10.3}, "structure": {"cell": {"a": 6.974}, "sites": [["Ca", "4a", 0, 0, 0], ["Sc", "4c", 0.25, 0.25, 0.25], ["Ni", "16e", 0.6245, 0.6245, 0.6245]], "relaxed_in": "r²SCAN", "starting_structure": "a calculated one from the Alexandria database"}, "ground_state": {"method": "r²SCAN", "program": "dft", "energy_above_hull_meV_per_atom": 44, "magnetic_order": "none"}, "notes_on_the_results": {"notes": ["On their own k-mesh, these sums have 1.01 states per eV and atom at the Fermi level."]}, "run_times": {"this_property": ["r²SCAN single point with band energies, 3 runs (6 atoms, 8×8×8 k-mesh): from 9 s (bands at 45 k-points) to 29 s (bands at 320 k-points) on 4 vCPUs (AMD EPYC), summing to 50 s.", "BoltzTraP2, band interpolation and Boltzmann transport, 2 runs (6 atoms, 8 bands): 4 s (45 irreducible k-points) and 5 s (84 irreducible k-points) on 4 vCPUs (AMD EPYC).", "Together these used 3.9 vCPU-minutes."]}}